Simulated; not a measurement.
{"series": "Ions by the loss of NH2 from SiCl₃₋ₙ(NH2)ₙ, in the gas", "what_changes": "the number of Cl ligands that NH2 replaces, n", "about": "These values are gathered from the members' own records, and the series may have further members that aren't given here. A pair of members is compared in the methods that have both. The methods disagree on it if two put it in opposite orders, each by more than any stated margin, and it's otherwise too close to tell if one is within that margin. Signs are counted likewise. A percentage is null where the mean size is within the margin. Agreement between methods doesn't show that they're right.", "quantities": [{"quantity": "the threshold at 0 K of dissociative attachment, with the electron on what is lost, in eV", "methods_and_checks": ["A threshold is the least energy that an electron has to bring for the parts at rest, with no barrier or resonance calculated, and a negative one means that the step gives out energy. Single points in PySCF, in a triple-zeta basis with diffuse functions (quadruple zeta for CCSD(T)), on ωB97X-D3(BJ) structures, with a shared spin–orbit shift and, unless the value is vertical, zero-point energy. A member may never have been made. Each ion has the lowest form that any start reached. Other isomers weren't searched for, and may lie lower. Thresholds of attachment aren't checked against measurements."], "members": [{"member": "e⁻ + SiCl2(NH2) → SiCl2 + NH2⁻", "ωB97M-V": 1.94, "PBE0-D3(BJ)": 2.29, "r²SCAN-D4": 2.36, "B2GP-PLYP-D3(BJ)": 2.13, "CCSD(T)": 1.99}, {"member": "e⁻ + SiCl(NH2)2 → SiCl(NH2) + NH2⁻", "ωB97M-V": 1.69, "PBE0-D3(BJ)": 2.05, "r²SCAN-D4": 2.09, "B2GP-PLYP-D3(BJ)": 1.87, "CCSD(T)": 1.75}, {"member": "e⁻ + Si(NH2)3 → Si(NH2)2 + NH2⁻", "ωB97M-V": 1.6, "PBE0-D3(BJ)": 1.94, "r²SCAN-D4": 1.97, "B2GP-PLYP-D3(BJ)": 1.76, "CCSD(T)": 1.64}], "agreement": {"margin": 0.05, "all methods": {"on_each_member's_sign": {"agree": 3, "disagree": 0}, "on_each_pair's_order": {"agree": 3, "disagree": 0}}, "PBE0-D3(BJ) against ωB97M-V": {"on_each_member's_sign": {"agree": 3, "disagree": 0}, "on_each_pair's_order": {"agree": 3, "disagree": 0}, "mean_difference": 0.35, "mean_absolute_difference_as_percent_of_the_mean_size": 20.1, "mean_absolute_difference_in_changes_between_members_as_percent_of_their_mean_size": 5.9}, "r²SCAN-D4 against ωB97M-V": {"on_each_member's_sign": {"agree": 3, "disagree": 0}, "on_each_pair's_order": {"agree": 3, "disagree": 0}, "mean_difference": 0.397, "mean_absolute_difference_as_percent_of_the_mean_size": 22.8, "mean_absolute_difference_in_changes_between_members_as_percent_of_their_mean_size": 14.7}, "B2GP-PLYP-D3(BJ) against ωB97M-V": {"on_each_member's_sign": {"agree": 3, "disagree": 0}, "on_each_pair's_order": {"agree": 3, "disagree": 0}, "mean_difference": 0.177, "mean_absolute_difference_as_percent_of_the_mean_size": 10.1, "mean_absolute_difference_in_changes_between_members_as_percent_of_their_mean_size": 8.8}, "CCSD(T) against ωB97M-V": {"on_each_member's_sign": {"agree": 3, "disagree": 0}, "on_each_pair's_order": {"agree": 3, "disagree": 0}, "mean_difference": 0.05, "mean_absolute_difference_as_percent_of_the_mean_size": 2.9, "mean_absolute_difference_in_changes_between_members_as_percent_of_their_mean_size": 5.9}}}, {"quantity": "the threshold at 0 K of dissociative ionisation, in eV", "methods_and_checks": ["A threshold is the least energy that an electron has to bring for the parts at rest, with no barrier or resonance calculated, and a negative one means that the step gives out energy. Single points in PySCF, in a triple-zeta basis with diffuse functions (quadruple zeta for CCSD(T)), on ωB97X-D3(BJ) structures, with a shared spin–orbit shift and, unless the value is vertical, zero-point energy. A member may never have been made. Each ion has the lowest form that any start reached. Other isomers weren't searched for, and may lie lower. The check that follows covers only the members that are marked as within it. On 16 measured thresholds of dissociative ionisation (of halomethanes, three hydrides and three carbonyls), ωB97M-V is off by a mean of 0.25 eV (2.1%), which passes the limit of 3% that was set beforehand, as do its trends."], "members": [{"member": "e⁻ + SiCl2(NH2) → SiCl2⁺ + NH2 + 2 e⁻", "ωB97M-V": 12.24, "PBE0-D3(BJ)": 12.29, "r²SCAN-D4": 12.22, "B2GP-PLYP-D3(BJ)": 12.27, "CCSD(T)": 12.34}, {"member": "e⁻ + SiCl(NH2)2 → SiCl(NH2)⁺ + NH2 + 2 e⁻", "ωB97M-V": 11.38, "PBE0-D3(BJ)": 11.42, "r²SCAN-D4": 11.33, "B2GP-PLYP-D3(BJ)": 11.39, "CCSD(T)": 11.48}, {"member": "e⁻ + Si(NH2)3 → Si(NH2)2⁺ + NH2 + 2 e⁻", "ωB97M-V": 10.55, "PBE0-D3(BJ)": 10.56, "r²SCAN-D4": 10.48, "B2GP-PLYP-D3(BJ)": 10.54, "CCSD(T)": 10.63}], "agreement": {"margin": 0.05, "all methods": {"on_each_member's_sign": {"agree": 3, "disagree": 0}, "on_each_pair's_order": {"agree": 3, "disagree": 0}}, "PBE0-D3(BJ) against ωB97M-V": {"on_each_member's_sign": {"agree": 3, "disagree": 0}, "on_each_pair's_order": {"agree": 3, "disagree": 0}, "mean_difference": 0.0333, "mean_absolute_difference_as_percent_of_the_mean_size": 0.3, "mean_absolute_difference_in_changes_between_members_as_percent_of_their_mean_size": 2.4}, "r²SCAN-D4 against ωB97M-V": {"on_each_member's_sign": {"agree": 3, "disagree": 0}, "on_each_pair's_order": {"agree": 3, "disagree": 0}, "mean_difference": -0.0467, "mean_absolute_difference_as_percent_of_the_mean_size": 0.4, "mean_absolute_difference_in_changes_between_members_as_percent_of_their_mean_size": 3.0}, "B2GP-PLYP-D3(BJ) against ωB97M-V": {"on_each_member's_sign": {"agree": 3, "disagree": 0}, "on_each_pair's_order": {"agree": 3, "disagree": 0}, "mean_difference": 0.01, "mean_absolute_difference_as_percent_of_the_mean_size": 0.1, "mean_absolute_difference_in_changes_between_members_as_percent_of_their_mean_size": 2.4}, "CCSD(T) against ωB97M-V": {"on_each_member's_sign": {"agree": 3, "disagree": 0}, "on_each_pair's_order": {"agree": 3, "disagree": 0}, "mean_difference": 0.0933, "mean_absolute_difference_as_percent_of_the_mean_size": 0.8, "mean_absolute_difference_in_changes_between_members_as_percent_of_their_mean_size": 1.2}}}, {"quantity": "the threshold at 0 K of dissociative attachment, with the electron on what remains, in eV", "methods_and_checks": ["A threshold is the least energy that an electron has to bring for the parts at rest, with no barrier or resonance calculated, and a negative one means that the step gives out energy. Single points in PySCF, in a triple-zeta basis with diffuse functions (quadruple zeta for CCSD(T)), on ωB97X-D3(BJ) structures, with a shared spin–orbit shift and, unless the value is vertical, zero-point energy. A member may never have been made. Each ion has the lowest form that any start reached. Other isomers weren't searched for, and may lie lower. Thresholds of attachment aren't checked against measurements."], "members": [{"member": "e⁻ + SiCl2(NH2) → SiCl2⁻ + NH2", "ωB97M-V": 1.54, "PBE0-D3(BJ)": 1.53, "r²SCAN-D4": 1.54, "B2GP-PLYP-D3(BJ)": 1.6, "CCSD(T)": 1.56}, {"member": "e⁻ + SiCl(NH2)2 → SiCl(NH2)⁻ + NH2", "ωB97M-V": 2.29, "PBE0-D3(BJ)": 2.3, "r²SCAN-D4": 2.3, "B2GP-PLYP-D3(BJ)": 2.37, "CCSD(T)": 2.31}], "agreement": {"margin": 0.05, "all methods": {"on_each_member's_sign": {"agree": 2, "disagree": 0}, "on_each_pair's_order": {"agree": 1, "disagree": 0}}, "PBE0-D3(BJ) against ωB97M-V": {"on_each_member's_sign": {"agree": 2, "disagree": 0}, "on_each_pair's_order": {"agree": 1, "disagree": 0}, "mean_difference": 0.0, "mean_absolute_difference_as_percent_of_the_mean_size": 0.5, "mean_absolute_difference_in_changes_between_members_as_percent_of_their_mean_size": 2.7}, "r²SCAN-D4 against ωB97M-V": {"on_each_member's_sign": {"agree": 2, "disagree": 0}, "on_each_pair's_order": {"agree": 1, "disagree": 0}, "mean_difference": 0.005, "mean_absolute_difference_as_percent_of_the_mean_size": 0.3, "mean_absolute_difference_in_changes_between_members_as_percent_of_their_mean_size": 1.3}, "B2GP-PLYP-D3(BJ) against ωB97M-V": {"on_each_member's_sign": {"agree": 2, "disagree": 0}, "on_each_pair's_order": {"agree": 1, "disagree": 0}, "mean_difference": 0.07, "mean_absolute_difference_as_percent_of_the_mean_size": 3.7, "mean_absolute_difference_in_changes_between_members_as_percent_of_their_mean_size": 2.7}, "CCSD(T) against ωB97M-V": {"on_each_member's_sign": {"agree": 2, "disagree": 0}, "on_each_pair's_order": {"agree": 1, "disagree": 0}, "mean_difference": 0.02, "mean_absolute_difference_as_percent_of_the_mean_size": 1.0, "mean_absolute_difference_in_changes_between_members_as_percent_of_their_mean_size": 0.0}}}]}